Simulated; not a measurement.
{"formula": "CoP4O11", "space_group": "P2_1/c", "property": "electronic permittivity and Born charges", "method": {"name": "HSE06 perturbation theory, with the ions held, on the structure from r²SCAN+U (U = 2.3 eV on Co), in its magnetic order", "program": "dft", "known_error": "In our tests of HSE06 on 15 magnetic insulators, beside four in which it gave no value or didn't finish, the electronic permittivity was typically 6% from the measured one, and no crystal's mean error was much over 10%, except in two compounds of Eu, whose values were 20 and 51% too high."}, "notes": ["The indices and the reflectance, at normal incidence, hold well below the gap and above the vibrations, and the polarisability is by Clausius and Mossotti's relation. A single permittivity is a mean over directions, and the single index and the reflectance follow from the mean electronic permittivity. The principal indices are listed lowest first, and the birefringence is their spread.", "Tensors have x along a and y in the plane of a and b, and a Born tensor is that of the atom at its site's listed position, with a row for each direction of the field. An element's sites are numbered in the structure's order.", "The structure's stability wasn't tested in HSE06.", "The remaining notes are on the crystal's structure and ground state.", "In our tests on oxides, the gap in r²SCAN with a U missed measured ones by 0.5 eV on average, and was about as often too wide as too narrow.", "r²SCAN+U can choose the wrong magnetic order, or give one to a crystal that really has none."], "caution": "The crystal's structure or ground state is in some doubt; see the notes after the results.", "structure": {"cell": {"a": 5.374, "b": 22.308, "c": 7.461, "beta": 110.2}, "sites": [["Co", "4e", 0.0044, 0.1141, 0.3707], ["P", "4e", 0.3077, 0.072, 0.8118], ["P", "4e", 0.3219, 0.6783, 0.5522], ["P", "4e", 0.3957, 0.6955, 0.9654], ["P", "4e", 0.4019, 0.0355, 0.2061], ["O", "4e", 0.0733, 0.076, 0.6396], ["O", "4e", 0.0862, 0.655, 0.4031], ["O", "4e", 0.1914, 0.6825, 0.0499], ["O", "4e", 0.2192, 0.0454, 0.3108], ["O", "4e", 0.2324, 0.0451, 0.9793], ["O", "4e", 0.2538, 0.6943, 0.7337], ["O", "4e", 0.3409, 0.5658, 0.2524], ["O", "4e", 0.3519, 0.1632, 0.4856], ["O", "4e", 0.4289, 0.1357, 0.8837], ["O", "4e", 0.4473, 0.5369, 0.7036], ["O", "4e", 0.462, 0.7334, 0.4974]], "relaxed_in": "r²SCAN+U (U = 2.3 eV on Co)", "starting_structure": "a measured one from the Crystallography Open Database"}, "values": {"electronic_permittivity": 2.43, "refractive_index": 1.56, "principal_refractive_indices": [1.545, 1.563, 1.572], "birefringence": 0.027, "reflectance_below_the_gap": 0.048, "electronic_polarisability_Å3_per_formula_unit": 16.2, "electronic_permittivity_tensor": [[2.39, 0, -0.02], [0, 2.44, 0], [-0.02, 0, 2.47]], "born_charges_e": [{"site": "Co", "mean": 2.49, "tensor": [[2.58, -0.32, 0.33], [0.05, 2.31, 0.05], [0.03, 0.14, 2.57]]}, {"site": "P1", "mean": 3.68, "tensor": [[3.17, 0.48, 0.21], [-0.39, 4.08, -0.06], [-0.02, -0.21, 3.8]]}, {"site": "P2", "mean": 3.79, "tensor": [[3.16, -0.18, -0.01], [-0.11, 4.28, -0.25], [-0.28, 0, 3.93]]}, {"site": "P3", "mean": 3.64, "tensor": [[3.22, -0.49, -0.62], [0.07, 3.92, 0.15], [-0.05, 0.25, 3.78]]}, {"site": "P4", "mean": 3.52, "tensor": [[3.44, -0.24, -0.56], [-0.24, 3.58, 0.02], [0.01, 0.1, 3.54]]}, {"site": "O1", "mean": -1.37, "tensor": [[-1.09, 0.01, -0.33], [0.11, -1.05, 0.31], [-0.32, 0.29, -1.96]]}, {"site": "O2", "mean": -1.38, "tensor": [[-1.1, -0.18, -0.29], [-0.17, -1.23, -0.37], [-0.33, -0.39, -1.81]]}, {"site": "O3", "mean": -1.44, "tensor": [[-1.8, -0.36, 0.44], [-0.52, -1.37, 0.22], [0.45, 0.12, -1.16]]}, {"site": "O4", "mean": -1.43, "tensor": [[-1.88, 0.37, 0.48], [0.45, -1.21, -0.22], [0.51, -0.23, -1.21]]}, {"site": "O5", "mean": -1.65, "tensor": [[-1.11, -0.16, 0.32], [-0.08, -1.06, 0.54], [0.27, 0.51, -2.8]]}, {"site": "O6", "mean": -1.76, "tensor": [[-1.03, 0.16, 0.57], [0.14, -1.01, -0.32], [0.51, -0.29, -3.24]]}, {"site": "O7", "mean": -1.42, "tensor": [[-1.77, 0.42, -0.18], [0.54, -1.35, 0.2], [-0.4, 0.27, -1.15]]}, {"site": "O8", "mean": -1.43, "tensor": [[-1.8, -0.55, -0.2], [-0.61, -1.33, -0.16], [-0.35, -0.21, -1.16]]}, {"site": "O9", "mean": -1.77, "tensor": [[-1.5, -1.01, -0.43], [-1.18, -2.67, -0.67], [-0.35, -0.43, -1.15]]}, {"site": "O10", "mean": -1.67, "tensor": [[-1.47, -0.65, 0.09], [-1.02, -2.61, 0.08], [0.07, 0.03, -0.91]]}, {"site": "O11", "mean": -1.78, "tensor": [[-1.03, -0.4, 0.18], [-0.48, -3.26, 0.46], [0.24, 0.65, -1.06]]}]}, "ground_state": {"method": "r²SCAN+U", "program": "dft", "energy_above_hull_meV_per_atom": 0, "magnetic_order": "ferromagnetic", "kind_of_order_is_decided_in_this_method": false}, "notes_on_the_results": {"notes": ["The remaining notes are on the crystal's structure and ground state.", "The magnetic order is undecided, since the lowest states are too close to rank with confidence.", "The gap depends on the order: in r²SCAN+U and on the same k-points, another state, with opposed spins and no net moment, has a gap that is 0.14 eV wider."]}, "run_times": {"this_property": ["HSE06 single point (64 atoms, 6 k-points, spin-polarised): 24 min on 16 vCPUs (AMD EPYC).", "HSE06 DFPT permittivity and Born charges with their ground state (64 atoms, 6 k-points, further k-points of its own for the field's response, spin-polarised): 18 min on 32 vCPUs (AMD EPYC).", "Together these used 16 vCPU-hours."]}}